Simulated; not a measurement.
{"formula": "ZnO", "space_group": "P6_3mc", "property": "a dopant's or impurity's charge states, levels and formation energy", "of": {"defect": "Sc on Zn's site"}, "series": ["Guests on Zn's site in ZnO (P6_3mc)", "Sc on Zn's site in different crystals"], "results": {"r²SCAN": {"method": {"name": "r²SCAN supercell at one k-point, searched from several starting structures in PBEsol, corrected for its size, and set against HSE06's band edges, with the energies of the states that are stable or nearly so from a larger supercell of 140 atoms", "program": "VASP 6.6.1 for the supercells and the alignment of the band edges, and our DFT code for the host's permittivities, gap in HSE06 and competing phases, with our own scripts for the search, the relaxations and the size correction", "known_error": "As it's run here, 16 levels of single donors were 0.12 eV from measured ones on average, or 39% of their mean depth. It gave no value for 4 more, which may be the harder ones. The tests of the method as it's run here weren't blind: the calculation, and our rules for which values count, were refined after results on those cases had been seen, though nothing was fitted to them. With earlier builds and no larger supercell, a blind test missed our pass mark on 20 donors, whose depths were 0.15 eV from measured ones on average (75% of the mean depth). Formation energies were checked only for 8 interstitial 3d metals in Si, and were 0.43 eV (16%) from measured ones on average, and mostly too low.", "formation_energies": "They are VASP's, all lowered by 0.10 eV, which is our DFT code's difference from it on single points at a charge of +1, each with its own elements. That is because VASP's PAW files here are lighter."}, "values": {"host_band_gap_in_HSE06_eV": 2.54, "stable_charges": [1, 0], "further_charges_may_be_stable": true, "transition_levels": [{"charges": "+1/0", "rests_on": "a hydrogen-like model with r²SCAN's band mass", "above_valence_band_eV": 2.51, "below_conduction_band_eV": 0.03, "kind": "shallow donor"}], "formation_energy_with_fermi_level_at_valence_band_top_eV": {"+1": -1.89, "0": 0.62}, "formation_energy_with_fermi_level_in_mid_gap_eV": -0.62, "growth_for_these_energies": {"favours_the_defect": "most", "chemical_potentials_from_elements_at_0_K_eV": {"Sc": -4.73, "Zn": 0.0}, "in_equilibrium_with": ["elemental Zn", "solid Sc₂O₃ from the Materials Project"]}}, "bader_charges": {"method": "Bader's partition of r²SCAN's density in our DFT code, on VASP's structures and spins, in units of e. They are usually much smaller than formal charges.", "by_the_cell's_charge": {"+1": {"guest": 2.03, "atom_that_it_replaces": 1.29, "nearest_neighbours": [{"element": "O", "count": 4, "mean_charge": -1.32, "in_the_perfect_crystal": -1.29}]}}}, "second_code": {"method": "Our DFT code repeated the stable states in r²SCAN as single points on VASP's structures and spins, with its own PAW files and its own energies of the elements. It then searched each for a lower electronic state, with the spin free and the atoms held. The structures, the band edges, any change in a larger supercell and any hydrogen-like estimate are taken from the first calculation, so those aren't checked.", "formation_energy_from_the_elements_in_mid_gap": {"VASP_eV": -5.25, "dft_eV": -5.35, "difference_as_percent": -1.9}, "search_by_charge": {"+1": "It found no state more than 0.05 eV lower."}}}, "HSE06": {"method": {"name": "HSE06 supercell at one k-point, with the atoms relaxed from where r²SCAN left them after a search in PBEsol, and corrected for its size, with r²SCAN's changes of energy in a larger supercell of 140 atoms", "program": "Our DFT code, after the semilocal runs in VASP 6.6.1, with our own scripts for the search, the relaxations and the size correction", "known_error": "As it's run here, 19 levels of single donors were 0.10 eV from measured ones on average, or 32% of their mean depth. It gave no value for 1 more, which may be the harder ones. The tests of the method as it's run here weren't blind: the calculation, and our rules for which values count, were refined after results on those cases had been seen, though nothing was fitted to them. With an earlier build of VASP, no larger supercell and the atoms held, a blind test missed our pass mark on 20 donors, whose depths were 0.13 eV from measured ones on average (59% of the mean depth)."}, "values": {"host_band_gap_eV": 2.54, "stable_charges": [1, 0], "further_charges_may_be_stable": true, "transition_levels": [{"charges": "+1/0", "rests_on": "a hydrogen-like model with r²SCAN's band mass", "above_valence_band_eV": 2.51, "below_conduction_band_eV": 0.03, "kind": "shallow donor"}]}}, "DD-RSH-CAM": {"method": {"name": "DD-RSH-CAM supercell at one k-point, with the atoms relaxed from where r²SCAN left them after a search in PBEsol, and corrected for its size, with r²SCAN's changes of energy in a larger supercell of 140 atoms", "program": "Our DFT code, after the semilocal runs in VASP 6.6.1, with our own scripts for the search, the relaxations and the size correction", "known_error": "As it's run here, 20 levels of single donors were 0.15 eV from measured ones on average, or 50% of their mean depth, and mostly too deep. The tests of the method as it's run here weren't blind: the calculation, and our rules for which values count, were refined after results on those cases had been seen, though nothing was fitted to them. With an earlier build of VASP, no larger supercell and the atoms held, a blind test missed our pass mark on 17 donors, whose depths were 0.19 eV from measured ones on average (79% of the mean depth)."}, "values": {"host_band_gap_eV": 3.94, "stable_charges": [1, 0], "further_charges_may_be_stable": true, "transition_levels": [{"charges": "+1/0", "rests_on": "a hydrogen-like model with r²SCAN's band mass", "above_valence_band_eV": 3.91, "below_conduction_band_eV": 0.03, "kind": "shallow donor"}]}}}, "agreement": "The functionals r²SCAN, HSE06 and DD-RSH-CAM agree that this defect can turn positive (a donor level), and that it is stable at a charge of +1 and 0. A level counts here however deep it is, and needn't dope the crystal. Further charges may be stable in each. The one level that can be compared is (+1/0): r²SCAN, HSE06 and DD-RSH-CAM make it shallow by the same hydrogen-like model, and differ by under 1% of the gap. These results aren't independent: the hybrids start from r²SCAN's structures and spins, or from each other's, and try no other charge, and r²SCAN takes HSE06's band edges.", "formation_energy_from_the_elements_in_mid_gap": {"about": "The guest comes from its element at 0 K, and any atom that it replaces returns to its own, so no compound limits their chemical potentials. The Fermi level is in the middle of HSE06's gap, and each method has its own lowest charge there. The elements have r²SCAN's structures and magnetic orders in each method, but for weak moments and moves worth under 0.05 eV, and any change that r²SCAN found in a larger supercell is added in each. Unless it's noted otherwise, the r²SCAN and rev-vdW-DF2 values are VASP's, shifted by our DFT code's difference from it on single points in r²SCAN. The HSE06 value comes from the same code and supercells as its levels, with no dispersion forces. The rev-vdW-DF2 value comes from single points in VASP on r²SCAN's structures and spins, at each charge within 0.5 eV of the lowest in r²SCAN. HSE06's and rev-vdW-DF2's formation energies haven't been checked against measurements. HSE06's value rests on elemental Sc, and a hybrid is poorly suited to a metal with partly filled d bands.", "r²SCAN": {"program": "VASP, shifted towards our DFT code", "charge": 1, "energy_eV": -5.35}, "HSE06": {"program": "our DFT code", "charge": 1, "energy_eV": -5.4, "by_charge_with_fermi_level_at_valence_band_top_eV": {"+1": -6.67}}, "rev-vdW-DF2": {"program": "VASP, shifted towards our DFT code", "charge": 1, "energy_eV": -5.25}, "agreement": {"on_the_sign": "they agree", "spread_eV": 0.15, "spread_as_percent_of_the_mean_size": 3}}, "explaining_quantities": {"about": "These are for the first supercell, and the charges that came out stable, except those whose energy is only an estimate. Each functional relaxes from the last one's structure, and stops once it's predicted to gain under 8 meV more (16 in r²SCAN, after its first step), so distances may be a few hundredths of an Å off its own minimum, or still the last one's. One k-point can split bonds that should be equal, by as much as 6% for a soft centre in a narrow gap, and so a splitting of that size doesn't show a real distortion. A guest's move off its site may be false too. Orbitals are Kohn–Sham ones at the supercell's one k-point, which misses the band edges, and count from that functional's own valence-band top with no correction for the cell's charge, so they aren't transition levels. The nearest atoms needn't all be bonded.", "host_band_edges_on_r²SCAN's_structure_with_the_mean_potentials_aligned": {"r²SCAN": {"valence_band_top_eV": 0.0, "conduction_band_bottom_eV": 1.23}, "HSE06": {"valence_band_top_eV": -0.91, "conduction_band_bottom_eV": 1.63}}, "host_static_permittivity_in_r²SCAN_principal_values": [8.8, 8.8, 9.7], "r²SCAN": {"moments_and_shares": "within VASP's atomic spheres", "nearest_atoms_of_the_replaced_atom_Å": {"O": [1.97, 1.97, 1.97, 1.98]}, "by_charge": {"+1": {"nearest_atoms_Å": {"O": [1.99, 2.0, 2.0, 2.01]}, "guest_off_its_site_Å": 0.03, "largest_move_of_a_host_atom_Å": 0.08, "the_cell's_moment_μB": 0, "highest_filled_orbital": {"eV": -0.17, "percent_on_the_guest": 0}, "lowest_empty_orbital": {"eV": 2.1, "percent_on_the_guest": 1}}}}, "HSE06": {"moments_and_shares": "Hirshfeld's and Voronoi's, in our DFT code", "nearest_atoms_of_the_replaced_atom_Å": {"O": [1.97, 1.97, 1.97, 1.98]}, "by_charge": {"+1": {"nearest_atoms_Å": {"O": [1.98, 1.98, 1.98, 1.99]}, "guest_off_its_site_Å": 0.03, "largest_move_of_a_host_atom_Å": 0.07, "the_cell's_moment_μB": 0, "highest_filled_orbital": {"eV": -0.19, "percent_on_the_guest": 0}, "lowest_empty_orbital": {"eV": 3.38, "percent_on_the_guest": 1}}}}, "DD-RSH-CAM": {"moments_and_shares": "Hirshfeld's and Voronoi's, in our DFT code", "nearest_atoms_of_the_replaced_atom_Å": {"O": [1.97, 1.97, 1.97, 1.98]}, "by_charge": {"+1": {"nearest_atoms_Å": {"O": [1.97, 1.97, 1.97, 1.98]}, "guest_off_its_site_Å": 0.03, "largest_move_of_a_host_atom_Å": 0.07, "the_cell's_moment_μB": 0, "highest_filled_orbital": {"eV": -0.21, "percent_on_the_guest": 0}, "lowest_empty_orbital": {"eV": 4.79, "percent_on_the_guest": 1}}}}}, "structure": {"host": {"relaxed_in": "r²SCAN", "relaxed_by": "our DFT code", "cell": {"a": 3.235, "c": 5.212}, "sites": [["Zn", "2b", "1/3", "2/3", 0], ["O", "2b", "1/3", "2/3", 0.3796]], "starting_structure": "a measured one from the Crystallography Open Database"}, "defect_in_r²SCAN": {"supercell_vectors_Å": [[9.706, 0.0, 0.0], [4.853, 8.406, 0.0], [0.0, 0.0, 10.423]], "the_16_nearest_atoms_from_the_guest_by_charge_Å": {"+1": [["O", -1.64, -0.95, -0.62], ["O", 0.01, 1.9, -0.62], ["O", 1.65, -0.94, -0.61], ["O", 0.0, 0.0, 2.01], ["O", 0.01, 0.0, -3.13], ["Zn", -1.65, -0.95, -2.64], ["Zn", 1.66, -0.95, -2.63], ["Zn", 0.0, 1.91, -2.64], ["Zn", -3.27, 0.01, 0.03], ["Zn", -1.63, -2.84, 0.03], ["Zn", -1.64, 2.85, 0.04], ["Zn", 1.64, -0.95, 2.68], ["Zn", 1.65, -2.84, 0.04], ["Zn", 0.0, 1.9, 2.68], ["Zn", -1.64, -0.95, 2.68], ["Zn", 1.65, 2.84, 0.03]]}}}, "notes": {"on all the methods": ["Charges from +1 to −1 were calculated, in a supercell of 72 atoms whose images lie 9.7 Å apart. There, at one mean-value k-point, away from Γ, VASP relaxed 14 defect structures with PBEsol, and then, with r²SCAN, the best at each charge that the defect held. A relaxation stops, often at its first step in the second functional, once it is predicted to gain under 4 meV more in the first or 8 meV in the second (16 after its first step), and that gain is counted. One that runs out of steps may have up to 50 meV left. The size correction (after Kumagai and Oba) uses a static permittivity of 8.8 to 9.7 by axis. Of the structures in PBEsol, 4 began from random distortions, at a charge of +1. Where PBEsol left other forms near the best there, the lowest few were relaxed in r²SCAN too. That stage found no clearly lower state that is counted.", "Only the nearest neighbours are listed, so longer bonds may be left out.", "Every value leaves out spin–orbit coupling, which in r²SCAN narrows the host's gap by 0.02 eV (2%).", "The host was relaxed with its symmetry kept. On a coarser k-mesh that both codes took, VASP's gap with the supercell's PAW files differs from our DFT code's in HSE06 by −0.058 eV (−2.3%), and in DD-RSH-CAM by −0.083 eV (−2.1%). The conduction-band bottom is set by our DFT code's gap, so depths below it from VASP's cells would change by as much against VASP's own.", "DD-RSH-CAM's share of exact exchange comes from the electronic permittivity in r²SCAN, and wasn't made self-consistent. Fitted to the screening in the random-phase approximation on r²SCAN's bands, its inverse range is 1.40 Å⁻¹.", "The search can still miss a lower structure. In 91 settled defects of a random sample, twelve further random starting structures at each charge that they held lowered the least energy at some Fermi level by over 0.1 eV in 11, in r²SCAN's first supercell. The median of those falls was 0.4 eV (17% of the gap), and the largest 1.9 eV. Counting unstable charges too, 27 of 424 states fell by over 0.1 eV. This record's values include no such further random structures.", "To scale any error here, 0.1 eV is 3.9% of this crystal's gap in HSE06. The tests and other runs of ours that the methods' notes cite mostly used earlier builds of the programs."], "on r²SCAN": ["Aligned by the mean electrostatic potential, HSE06's valence-band top lies 0.92 eV below r²SCAN's, and its conduction-band bottom 0.40 eV above r²SCAN's, whose gap is 1.23 eV with the supercell's settings. Unless it is said below, a deep level stays put while those edges move, so its depth changes by that edge's shift.", "With r²SCAN, VASP also relaxed the states that are stable or nearly so in a larger supercell, of 140 atoms whose images lie 12.4 Å apart, and corrected them likewise. That changed their energies by −0.01 eV at +1. The results include those changes, while the structures are the first cell's. Any other charge takes the change of the nearest one that was repeated. Counting from the valence-band top, the first cell alone gave (+1/0) shallow, about 0.034 eV from the conduction-band bottom by a hydrogen-like model.", "The level (+1/0) is shallow: no deeper state of its electron was found by a search that began in PBEsol, and a hydrogen-like model with a calculated band mass of 0.2 free-electron masses binds it by roughly 0.034 eV.", "At a charge of +1, it has 4 O at 2.00 Å, where Zn had 4 O at 1.97 Å.", "Where Sc has a partly filled d or f shell, its levels are less sure, since r²SCAN misplaces such a shell. At a charge of −1 the extra electrons spread widely from each of the search's usual starting structures that settled in PBEsol, whose conduction band lies too low. So four distorted starting structures were relaxed again at a k-point where that band lies 1.32 eV higher. None gave a settled structure with those electrons localised in the gap. A DX centre isn't ruled out.", "O₂ is taken as no richer than at 1000 K and 1 bar, and all else is at 0 K. With the Fermi level less than 1.89 eV above the valence-band top its energy is below zero, so it would form until it had pushed the Fermi level back.", "HSE06 often makes so wide a gap too narrow, by a few tenths of an eV or, in the widest, by over 2 eV, so levels may lie further from one edge or both than is given, and one just inside the true gap may be missed. The edges' error also passes into the formation energies of charged states, and of those with a shallow or localised carrier.", "The chemical potentials rest on energies at 0 K in r²SCAN, by our DFT code, of the elements, the host and any competing phases, each relaxed within its symmetry and searched for lower magnetic states in small cells. Those phases were picked from lists of known and predicted crystals by earlier calculations and learned potentials' estimates, so one may have been missed. Unmeasured cells that seem to be only the host with a little of the guest weren't counted."], "on HSE06": ["Our DFT code then relaxed the perfect cell and two of the defect's structures in HSE06, on the same lattice. The perfect cell's atoms moved by up to 0.01 Å, which gained 0.00 eV, and the defect's structures were given the same moves beforehand. The valence-band top and the gap of 2.54 eV are HSE06's by our DFT code for the crystal's own cell, whose atoms were relaxed likewise, but on a k-mesh and with its symmetry kept. That hardly changed the gap.", "At each structure's end our DFT code searched for a lower electronic state, with the net spin free. The atoms were held in that search, so it can miss a state that is lower only once they have moved. For the states that count it found none more than 0.03 eV lower.", "With r²SCAN, VASP also relaxed the states that are stable or nearly so in a larger supercell, of 140 atoms whose images lie 12.4 Å apart, and corrected them likewise. That changed their energies by −0.01 eV at +1. HSE06 wasn't run in that cell, and its energies at those charges are given the same changes. Any other charge takes the change of the nearest one that was repeated.", "As the Fermi level rises through the gap, the defect's charge goes from +1 to 0. (+1/0) is shallow: no deeper state of its electron was found, and a hydrogen-like model with a calculated band mass of 0.2 free-electron masses binds it by roughly 0.034 eV. No negative state was found to be stable in the gap.", "Counting from the valence-band top, the study from r²SCAN's energies, in the same gap, has (+1/0) shallow, about 0.034 eV from the conduction-band bottom by a hydrogen-like model.", "At a charge of +1, it has 4 O at 1.98 Å, where Zn had 4 O at 1.97 Å.", "In HSE06 some of the charge is in a band at a charge of 0, so that state is left out.", "The defect's own relaxation in HSE06 gained 0.02 eV at +1.", "Where Sc has a partly filled d or f shell, its levels are less sure, since its starting structures and spins come from semilocal functionals, and a hybrid too can misplace such a shell. At a charge of −1 the extra electrons spread widely from each of the search's usual starting structures that settled in PBEsol, whose conduction band lies too low. So four distorted starting structures were relaxed again at a k-point where that band lies 1.32 eV higher. None gave a settled structure with those electrons localised in the gap. A DX centre isn't ruled out.", "These further numbers aren't settled. A state at a charge of 0 isn't counted, since some of the charge is in a band. If it is counted, then by HSE06's own states, at +1 and 0, (+1/0) lies 0.53 eV inside the conduction band. The energy of so spread an electron depends on the cell. At its one k-point, the perfect crystal's lowest empty level lies 0.87 eV above the conduction-band bottom, and the electron gains up to 0.15 eV by exchange with itself.", "A shallow level's depth isn't the hybrid's own, since the model takes the mass and permittivity that the study in r²SCAN used. HSE06 often makes so wide a gap too narrow, by a few tenths of an eV or, in the widest, by over 2 eV, so levels may lie further from one edge or both than is given, and one just inside the true gap may be missed."], "on DD-RSH-CAM": ["Our DFT code then relaxed the perfect cell and two of the defect's structures in DD-RSH-CAM, on the same lattice. The perfect cell's atoms moved by up to 0.01 Å, which gained 0.01 eV, and the defect's structures were given the same moves beforehand. The valence-band top and the gap of 3.94 eV are DD-RSH-CAM's by our DFT code for the crystal's own cell, whose atoms were relaxed likewise, but on a k-mesh and with its symmetry kept. That hardly changed the gap. DD-RSH-CAM's share of exact exchange falls from 100% at short range to 23% at long range, which is the inverse of the crystal's electronic permittivity, and is half way between at 0.3 Å.", "At each structure's end our DFT code searched for a lower electronic state, with the net spin free. The atoms were held in that search, so it can miss a state that is lower only once they have moved. For the states that count it found none more than 0.03 eV lower.", "With r²SCAN, VASP also relaxed the states that are stable or nearly so in a larger supercell, of 140 atoms whose images lie 12.4 Å apart, and corrected them likewise. That changed their energies by −0.01 eV at +1. DD-RSH-CAM wasn't run in that cell, and its energies at those charges are given the same changes. Any other charge takes the change of the nearest one that was repeated.", "As the Fermi level rises through the gap, the defect's charge goes from +1 to 0. (+1/0) is shallow: no deeper state of its electron was found, and a hydrogen-like model with a calculated band mass of 0.2 free-electron masses binds it by roughly 0.034 eV. No negative state was found to be stable in the gap.", "Counting from the valence-band top, the study from r²SCAN's energies, in HSE06's gap of 2.5 eV, has (+1/0) shallow, about 0.034 eV from the conduction-band bottom by a hydrogen-like model.", "At a charge of +1, it has 4 O at 1.97 Å, where Zn had 4 O at 1.97 Å.", "In DD-RSH-CAM some of the charge is in a band at a charge of 0, so that state is left out.", "The defect's own relaxation in DD-RSH-CAM gained 0.04 eV at +1.", "Where Sc has a partly filled d or f shell, its levels are less sure, since its starting structures and spins come from semilocal functionals, and a hybrid too can misplace such a shell. At a charge of −1 the extra electrons spread widely from each of the search's usual starting structures that settled in PBEsol, whose conduction band lies too low. So four distorted starting structures were relaxed again at a k-point where that band lies 1.32 eV higher. None gave a settled structure with those electrons localised in the gap. A DX centre isn't ruled out.", "These further numbers aren't settled. A state at a charge of 0 isn't counted, since some of the charge is in a band. If it is counted, then by DD-RSH-CAM's own states, at +1 and 0, (+1/0) lies 0.24 eV inside the conduction band. The energy of so spread an electron depends on the cell. At its one k-point, the perfect crystal's lowest empty level lies 0.88 eV above the conduction-band bottom, and the electron gains up to 0.43 eV by exchange with itself.", "A shallow level's depth isn't the hybrid's own, since the model takes the mass and permittivity that the study in r²SCAN used. In our tests on oxides of Zn, Cd or main-group metals, DD-RSH-CAM's gap was usually wider than the measured one, in nine of them by 0.7 eV on average. So this gap may be too wide, and levels may lie nearer one edge or both than is given."]}, "run_times": ["HSE06 single point, with a search for lower states, in our DFT code (72 atoms): 217 s on 8 vCPUs (AMD EPYC).", "HSE06 relaxation, with a search for lower states, in our DFT code (72 atoms): 137 s on 8 vCPUs (AMD EPYC).", "HSE06 band edges of the host in our DFT code (4 atoms): 7 s on 16 vCPUs (AMD EPYC).", "HSE06 relaxation of the host's own cell in our DFT code (4 atoms): 24 s on 8 vCPUs (Intel Xeon).", "HSE06 band edges of the host in our DFT code (4 atoms): 31 s on 8 vCPUs (Intel Xeon).", "HSE06 relaxation, with a search for lower states, in our DFT code, 2 runs (72 atoms): 15 to 23 s each on one H100.", "DD-RSH-CAM single point, with a search for lower states, in our DFT code (72 atoms): 311 s on 8 vCPUs (AMD EPYC).", "DD-RSH-CAM relaxation, with a search for lower states, in our DFT code (72 atoms): 222 s on 8 vCPUs (AMD EPYC).", "DD-RSH-CAM band edges of the host in our DFT code (4 atoms): 9 s on 16 vCPUs (AMD EPYC).", "DD-RSH-CAM relaxation of the host's own cell in our DFT code (4 atoms): 46 s on 8 vCPUs (Intel Xeon).", "DD-RSH-CAM band edges of the host in our DFT code (4 atoms): 44 s on 8 vCPUs (Intel Xeon).", "DD-RSH-CAM relaxation, with a search for lower states, in our DFT code, 2 runs (72 atoms): 31 to 33 s each on one H100.", "HSE06 single point of a reference in our DFT code, 2 runs (2 atoms): 28 to 34 s each on 8 vCPUs (AMD EPYC).", "r²SCAN single point, with a search for lower states, in our DFT code, 2 runs (72 atoms): 30 to 59 s each on 8 vCPUs (AMD EPYC).", "r²SCAN single point of a reference in our DFT code, 2 runs (2 atoms): 6 to 11 s each on 8 vCPUs (AMD EPYC)."]}